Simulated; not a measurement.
{"formula": "SiBrCl", "space_group": "Cc", "property": "orbital make-up of the electronic states", "method": {"name": "r²SCAN+rVV10, with Löwdin's projections of the states", "program": "our DFT code", "known_error": "In our tests on 61 crystals, our DFT code and VASP agreed within 0.05 eV on a centre and 1 point on a share nine times in ten, but another choice of orbitals often changes a share by 10 to 60% of itself, and typically moves a centre by 0.1 eV, or by 0.3 for an early metal's d and 0.7 for a metal's p."}, "notes": ["Our DFT code projects the states on free atoms' orbitals, made orthogonal by Löwdin's method, and our own script averages over energy, so counts and shares are approximate.", "A shell's centre is the mean energy of the middle 80% of its filled states, over all its element's atoms, and its marks are the means around their 10% and 90% points. Its count includes its share of the bonds, so a formally empty shell has one too.", "Energies are from the valence-band top, and states are counted down to −17 eV. A shell may have gaps between its marks, so its centre is a mean and needn't be a level. Weight in a distant band can pull a mark far out, and the centre too.", "The shares of the highest filled and the lowest empty state are means over any states that are degenerate with them. Those within 0.3 eV can differ, since a flatter band nearby can outweigh that state.", "The rest of the states lies in shells that aren't named, such as most elements' outer s, or in no orbital, as between the atoms.", "These states are calculated without spin–orbit coupling, which would split Br 4p.", "The remaining notes are on the crystal's structure and ground state.", "The gap of a halide in r²SCAN+rVV10 is typically 25 to 35% too narrow, by our tests."], "structure": {"cell": {"a": 6.947, "b": 14.488, "c": 3.964, "beta": 105.84}, "sites": [["Si", "4a", 0, 0.0438, 0], ["Br", "4a", 0.269, 0.1327, 0.1251], ["Cl", "4a", 0.2442, 0.3778, 0.3797]], "relaxed_in": "r²SCAN+rVV10", "starting_structure": "a calculated one from the Alexandria database"}, "values": {"filled_shells": {"Si 3p": {"electrons_per_atom": 2.3, "centre_eV": null, "lower_mark_eV": null, "upper_mark_eV": -1.5}, "Br 4p": {"electrons_per_atom": 5.3, "centre_eV": -2.71, "lower_mark_eV": -5.2, "upper_mark_eV": -1.6}, "Cl 3p": {"electrons_per_atom": 5.4, "centre_eV": -3.51, "lower_mark_eV": -6.0, "upper_mark_eV": -2.0}}, "shares_within_0.3_eV_of_the_valence_band_top_percent": {"Si 3p": 45, "Br 4p": 34, "Cl 3p": 17, "the rest": 4}, "shares_within_0.3_eV_of_the_conduction_band_bottom_percent": {"Si 3p": 65, "Br 4p": 4, "Cl 3p": 3, "the rest": 28}, "shares_of_the_highest_filled_state_percent": {"Si 3p": 47, "Br 4p": 33, "Cl 3p": 17, "the rest": 3}, "shares_of_the_lowest_empty_state_percent": {"Si 3p": 66, "Br 4p": 4, "Cl 3p": 3, "the rest": 27}}, "ground_state": {"method": "r²SCAN+rVV10", "program": "our DFT code", "energy_above_hull_meV_per_atom": 77, "magnetic_order": "none"}, "notes_on_the_results": {"notes": ["Part of Si 3p lies far down, among the s bands, which pull its lower mark down to −14.8 eV, and can pull its centre too, which comes out at −5.44 eV, so neither is given as a value."]}, "run_times": {"this_property": ["Our DFT code, r²SCAN+rVV10 single point with density of states (6 atoms, 112 k-points, 1,215-point k-mesh for the density of states): 29 s on 16 vCPUs (Intel Xeon)."]}}